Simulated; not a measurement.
{"formula": "Y3InN2", "space_group": "P6_3/mmc", "property": "relaxed structure and formation energy", "method": {"name": "r²SCAN", "program": "dft", "known_error": "On compounds other than oxides and halides in our tests, it missed measured formation enthalpies by 0.06 eV per atom and volumes by 1.6% on average. Its competing phases and elements may have used one too. Put on one zero, their energies agreed within 0.13 meV per atom in nine of ten, but about one magnetic run in fifty ended in another state."}, "notes": ["A learned potential took the relaxation's first steps, and DFT finished it. No distortion of lower symmetry was looked for, except any that an order of spins or orbitals brings, so the crystal may be unstable against one.", "The hull is built from a list of measured and predicted phases of these elements, in the same method. Most of those were relaxed by a learned potential and then loosely by DFT, which in a few left the potential's cell as it was.", "In our tests the cohesive energies of 22 transition metals missed by 0.4 eV per atom on average, and a compound carries its elements' errors in proportion.", "The states at the Fermi level are averaged over about 0.1 eV.", "A label such as Y1 counts that element's sites, in the structure's order.", "The formation energy is relative to hcp Y (ferromagnetic in r²SCAN, unlike the real metal; the moments lower it by about 40 meV per atom), tetragonal In and N₂ molecules.", "Our list of phases has no other structure of this formula, so none was compared."], "structure": {"cell": {"a": 3.504, "c": 21.395}, "sites": [["Y", "2a", 0, 0, 0], ["Y", "4f", "1/3", "2/3", 0.1271], ["In", "2b", 0, 0, 0.25], ["N", "4f", "1/3", "2/3", 0.568]], "relaxed_in": "r²SCAN", "before_relaxation": {"source": "a calculated one from the Open Quantum Materials Database", "space_group": "P6_3/mmc", "cell": {"a": 3.499, "c": 21.456}, "sites": [["Y", "2a", 0, 0, 0], ["Y", "4f", "1/3", "2/3", 0.1271], ["In", "2b", 0, 0, 0.25], ["N", "4f", "1/3", "2/3", 0.5683]]}}, "values": {"formation_energy_eV_per_atom": -1.469, "energy_above_hull_meV_per_atom": 49, "cohesive_energy_eV_per_atom": 5.53, "band_gap_eV": 0.0, "states_at_fermi_level_per_eV_per_atom": 0.32, "unenhanced_sommerfeld_coefficient_mJ_per_K2_per_mol_of_atoms": 0.76, "density_g_per_cm3": 5.98, "volume_Å3_per_atom": 18.95, "magnetic_order": "none", "dimensions_of_bonding": 3, "is_polar": false, "nearest_neighbours_Å": {"Y–N": 2.39, "Y–In": 3.32}, "neighbours": {"Y1": "6 N at 2.49 Å and 12 Y (6 at 3.39 and 6 at 3.50 Å) [YN₆ octahedron]", "Y2": "3 N at 2.39 Å, 3 In at 3.32 Å and 9 Y (3 at 3.39 and 6 at 3.50 Å)", "In": "6 Y at 3.32 Å and 6 In at 3.50 Å [anticuboctahedron]", "N": "6 Y (3 at 2.39 and 3 at 2.49 Å) [NY₆ octahedron, angles 88 to 94°]"}, "lowest_mixture_of_other_formulas": [{"formula": "YN", "space_group": "Fm-3m", "share_of_atoms": 0.571, "formation_energy_eV_per_atom": -1.959, "structure_is_from": "the Materials Project"}, {"formula": "Y3InN", "space_group": "Pm-3m", "share_of_atoms": 0.238, "formation_energy_eV_per_atom": -1.178, "structure_is_by_analogy": true}, {"formula": "Y3In5", "space_group": "Pnma", "share_of_atoms": 0.191, "formation_energy_eV_per_atom": -0.621, "structure_is_from": "the Materials Project"}], "energy_above_that_mixture_meV_per_atom": 49}, "notes_on_the_results": {"notes": ["No lower state came from starting with parallel spins."]}, "run_times": {"relaxation_and_ground_state": ["The learned potential PET-MAD, first guess at the structure, which DFT may not use (12 atoms): 13 s on 4 vCPUs (AMD EPYC).", "r²SCAN single point, 5 runs (12 atoms): from 8 s (200 k-points, light settings) to 19 s (200 k-points, spin-polarised, light settings) on 4 vCPUs (AMD EPYC), summing to 77 s.", "r²SCAN relaxation (12 atoms, 242 k-points, 4 steps): 7 s on 16 vCPUs (AMD EPYC).", "r²SCAN single point with band energies (12 atoms, 242 k-points, bands at 104 k-points): 9 s on 16 vCPUs (AMD EPYC).", "Together these used 10 vCPU-minutes."]}}